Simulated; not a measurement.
{"material": "amorphous SiO₂/largely crystalline HfO₂ with an oxide layer of 75% Sr and 25% Lu", "family": "dipole layers between amorphous silica and largely crystalline hafnia", "design": {"dopant": "Sr", "codopant": "Lu", "share": 25}, "added_cations_1e14_per_cm2": {"Lu": 1.81, "Sr": 5.44}, "method": "Learned potentials made this structure. NEP89 quenched the two films, and PET-MAD relaxed them, and then, with every mass set to 25 u, melted the middle of the stack at 5000 K, held it at 3200 K for 4.5 ps, cooled it to 1400 K in 9 ps and then to 100 K, and relaxed it. r²SCAN at 500 eV (PAW, Γ point, dipole correction) then relaxed it for up to 12 steps, towards 0.12 eV/Å. Atoms tagged 0 stayed where the potentials put them, and those tagged 2 moved as one body. The undoped stacks' and crystalline oxides' values were calculated beforehand in the DFT code, with the same PAW files. A threshold shift is the vacuum step of a blank, which is the same stack with a layer of HfO₂, less this stack's.", "check_against_measurements": "This method missed its check: for six elements, differences between mean shifts were 0.32 V off, where 0.25 was allowed and predicting no change gives 0.44. That supports a large change's direction, and not its size. The other quantities are unchecked. No measured shift was compared for Lu. Measured with Sr alone, in other stacks: the most negative of five caps of unknown dose (Kirsch et al., Applied Physics Letters, 2008), whose shifts were 0.25 to 0.6 V in size (Sivasubramani et al., VLSI Symposium 2007).", "limits": "There is no silicon channel, gate metal or fixed charge, and the layer was put at the interface by hand. The potentials have no explicit long-range electrostatics. PET-MAD's energies favour large dipoles more than r²SCAN's do, so it probably exaggerates differences between layers. The slab's free faces can set its gap. The melt's height is fixed by an assumed volume for each oxide, which the added thickness mostly repeats.", "note": "This is one small glass. Its step scatters from glass to glass by 0.6 to 1.2 V, depending on the layer, so only the mean of many is a prediction. A state's shares are as the DFT code divides it among the atoms, and another division would give other shares.", "zero_of_the_shifts": "The blank only adds HfO₂ to HfO₂, which should shift nothing, yet its vacuum step lies 0.26 ± 0.05 V from that of the stack with no layer, for an unknown cause. So the zero of these shifts is unsure by about that much, and those from the blank were mostly more negative than the measured ones.", "threshold_shift_of_all_cells_V": {"mean": -1.041, "standard_error": 0.085, "cells": 128, "mean_from_the_stack_with_no_layer": -0.776}, "r2SCAN": {"vacuum_step_hafnia_less_silica_eV": -0.543, "slab_gap_eV": 4.125, "highest_filled_state_shares": {"O": 0.9, "Si": 0.0, "Hf": 0.01, "Sr": 0.02, "Lu": 0.07}, "lowest_empty_state_shares": {"O": 0.43, "Si": 0.01, "Hf": 0.52, "Sr": 0.03, "Lu": 0.01}, "threshold_shift_V": -0.885, "largest_force_left_eV_per_angstrom": 0.097, "dopants": {"Lu": {"effective_coordination_number": 5.31, "oxygen_bond_angstrom": 2.201, "share_of_its_oxygens_on_Si": 0.36, "share_of_its_oxygens_on_Hf": 0.82}, "Sr": {"effective_coordination_number": 4.58, "oxygen_bond_angstrom": 2.474, "share_of_its_oxygens_on_Si": 0.64, "share_of_its_oxygens_on_Hf": 0.44}}, "Si_O_Si_bridges": 41, "oxygens_on_one_Si": 14, "O_O_bonds": 0}, "structure_from_the_learned_potentials": {"cell_angstrom": [10.5, 10.5, 29.0], "elements": "O Si Si Si O O O Si O O O Si Si O Si O Si Si Si O Si O O Si O O O Si Si O O O O O Si O O Si O O Si O O O O Si O O Si O O O O Si O Si O O O Si Si O O Si O O O O O O O O O O O O O O O Hf O O O Hf O O O Hf O O Hf O Hf O O O O Hf O O O Hf O O Hf O O Hf Hf Hf O O O Hf O Hf O O O O O Hf Hf Hf Hf O O O Hf Hf O O Hf O O O Hf Hf Hf O Hf O O O Sr O Sr Sr O O O Lu O O Sr Sr O Sr O Lu O", "tags": "00111100000110111001000110100110001110100111110011010100111110001101111012212111111212121221211121122221122121122121221212122111122212221121222111111111111111111", "positions_angstrom": [[3.377, 3.662, 5.923], [4.443, 4.417, 6.907], [7.28, 6.742, 9.051], [4.771, 1.988, 11.379], [7.04, 5.921, 10.46], [1.936, 9.305, 11.37], [4.053, 10.207, 8.372], [3.452, 9.07, 7.369], [10.32, 10.194, 5.737], [0.429, 7.787, 7.02], [9.6, 4.135, 7.234], [3.445, 9.231, 11.972], [5.185, 10.331, 9.536], [0.727, 4.237, 5.279], [2.678, 5.735, 14.868], [5.56, 1.35, 10.064], [0.778, 8.18, 11.224], [1.226, 7.245, 8.368], [0.24, 4.218, 8.353], [2.913, 5.298, 13.248], [5.361, 7.169, 6.851], [0.87, 9.965, 8.192], [9.397, 2.346, 5.246], [9.178, 7.965, 13.22], [0.893, 1.283, 9.902], [4.699, 8.564, 6.465], [6.522, 4.326, 15.756], [9.644, 3.925, 5.648], [10.428, 0.563, 8.867], [3.249, 1.407, 11.199], [9.059, 0.064, 9.548], [4.219, 6.012, 6.784], [7.773, 5.666, 7.879], [6.551, 6.678, 5.859], [1.775, 2.071, 10.986], [4.8, 3.568, 10.931], [10.048, 3.821, 9.726], [0.819, 9.331, 6.691], [2.886, 7.32, 14.955], [2.749, 7.837, 8.206], [1.814, 3.294, 6.126], [8.286, 7.967, 9.329], [3.663, 4.808, 15.768], [5.402, 1.747, 12.803], [8.235, 4.047, 11.817], [2.973, 6.34, 11.988], [6.019, 4.172, 6.514], [0.948, 5.666, 8.464], [7.875, 9.464, 9.906], [6.605, 9.875, 8.93], [9.992, 1.498, 7.613], [9.98, 8.762, 11.978], [1.41, 1.772, 5.716], [3.643, 4.224, 9.989], [2.364, 9.515, 6.241], [7.235, 5.285, 6.369], [3.563, 10.028, 13.33], [2.208, 3.555, 10.369], [0.522, 7.857, 9.685], [6.83, 5.667, 14.862], [7.648, 5.515, 11.974], [4.112, 3.984, 8.432], [5.928, 7.349, 8.379], [10.37, 1.303, 6.032], [8.868, 6.526, 12.41], [0.987, 2.221, 12.346], [1.483, 3.366, 7.724], [7.432, 9.545, 11.398], [4.61, 9.584, 10.866], [6.625, 5.572, 13.241], [3.488, 5.734, 10.562], [8.346, 4.826, 5.253], [8.819, 1.148, 20.073], [3.526, 5.221, 21.937], [0.025, 10.47, 21.934], [8.915, 3.706, 19.208], [7.024, 7.748, 21.746], [1.136, 5.445, 15.356], [6.59, 3.938, 18.251], [1.736, 0.09, 18.176], [3.113, 9.192, 18.586], [1.72, 1.251, 20.088], [7.42, 1.212, 17.941], [0.026, 3.747, 23.322], [0.054, 9.374, 19.099], [8.774, 2.453, 23.694], [8.784, 6.811, 20.122], [1.775, 1.084, 22.216], [9.264, 8.947, 16.618], [5.274, 7.706, 23.702], [3.526, 3.745, 23.319], [5.266, 1.786, 19.982], [5.277, 1.082, 22.216], [1.283, 7.635, 17.414], [1.825, 6.687, 20.083], [9.738, 6.176, 17.799], [3.524, 2.494, 21.733], [6.886, 7.5, 19.64], [5.278, 6.268, 20.12], [1.779, 4.893, 23.753], [3.525, 10.467, 21.93], [8.775, 6.339, 22.234], [1.774, 2.453, 23.687], [6.866, 6.47, 17.83], [3.723, 7.559, 19.648], [8.776, 10.15, 23.75], [0.026, 5.223, 21.941], [8.948, 10.346, 18.163], [0.024, 9.002, 23.329], [10.477, 2.497, 19.608], [9.587, 3.623, 16.42], [5.275, 2.452, 23.688], [0.018, 2.498, 21.735], [10.401, 7.205, 16.13], [5.276, 4.892, 23.752], [0.115, 7.372, 19.318], [0.016, 7.75, 21.747], [8.773, 7.707, 23.708], [1.382, 6.757, 11.82], [7.024, 2.496, 21.734], [5.308, 8.768, 19.913], [8.775, 1.086, 22.219], [3.377, 8.462, 16.479], [5.278, 6.334, 22.23], [7.027, 3.745, 23.322], [4.074, 6.942, 17.718], [2.073, 10.004, 16.287], [2.06, 2.344, 15.246], [7.176, 2.487, 19.477], [3.525, 9.001, 23.325], [7.027, 5.221, 21.938], [1.776, 10.148, 23.747], [8.346, 4.719, 17.37], [5.274, 10.148, 23.748], [1.773, 7.706, 23.7], [8.777, 4.894, 23.754], [5.168, 5.262, 17.292], [3.341, 2.698, 19.491], [7.026, 9.0, 23.328], [4.025, 4.182, 18.472], [1.776, 6.336, 22.23], [7.026, 10.468, 21.934], [3.523, 7.746, 21.745], [7.433, 9.028, 18.421], [4.348, 2.617, 14.916], [5.74, 6.701, 15.437], [1.36, 0.419, 14.108], [0.114, 4.454, 12.181], [1.449, 3.56, 18.825], [3.834, 7.656, 12.253], [7.911, 8.534, 14.03], [1.156, 3.591, 16.583], [5.21, 9.29, 16.183], [8.301, 6.162, 15.496], [7.792, 3.065, 9.729], [6.085, 9.846, 13.245], [3.258, 1.433, 17.973], [5.312, 10.491, 18.34], [10.436, 7.803, 14.219], [7.134, 8.145, 16.297], [0.019, 1.274, 17.901]]}, "structure_after_r2SCAN": {"cell_angstrom": [10.5, 10.5, 29.0], "elements": "O Si Si Si O O O Si O O O Si Si O Si O Si Si Si O Si O O Si O O O Si Si O O O O O Si O O Si O O Si O O O O Si O O Si O O O O Si O Si O O O Si Si O O Si O O O O O O O O O O O O O O O Hf O O O Hf O O O Hf O O Hf O Hf O O O O Hf O O O Hf O O Hf O O Hf Hf Hf O O O Hf O Hf O O O O O Hf Hf Hf Hf O O O Hf Hf O O Hf O O O Hf Hf Hf O Hf O O O Sr O Sr Sr O O O Lu O O Sr Sr O Sr O Lu O", "tags": "00111100000110111001000110100110001110100111110011010100111110001101111012212111111212121221211121122221122121122121221212122111122212221121222111111111111111111", "positions_angstrom": [[3.377, 3.662, 5.923], [4.443, 4.417, 6.907], [7.27, 6.719, 9.037], [4.724, 1.972, 11.447], [6.996, 5.849, 10.387], [2.018, 9.228, 11.478], [4.053, 10.207, 8.372], [3.452, 9.07, 7.369], [10.32, 10.194, 5.737], [0.429, 7.787, 7.02], [9.6, 4.135, 7.234], [3.57, 9.09, 11.983], [5.182, 10.315, 9.54], [0.727, 4.237, 5.279], [2.859, 5.476, 14.672], [5.486, 1.322, 10.112], [0.853, 8.126, 11.223], [1.226, 7.245, 8.368], [0.24, 4.218, 8.353], [3.014, 5.111, 13.046], [5.361, 7.169, 6.851], [0.87, 9.965, 8.192], [9.397, 2.346, 5.246], [9.249, 7.82, 13.082], [0.899, 1.243, 9.918], [4.699, 8.564, 6.465], [6.65, 4.117, 15.562], [9.644, 3.925, 5.648], [10.428, 0.563, 8.867], [3.19, 1.39, 11.338], [9.044, 0.077, 9.523], [4.219, 6.012, 6.784], [7.773, 5.666, 7.879], [6.551, 6.678, 5.859], [1.739, 2.082, 11.005], [4.769, 3.534, 10.959], [10.074, 3.786, 9.72], [0.819, 9.331, 6.691], [3.004, 7.074, 14.773], [2.749, 7.837, 8.206], [1.814, 3.294, 6.126], [8.264, 7.954, 9.351], [3.842, 4.585, 15.59], [5.409, 1.717, 12.843], [8.264, 3.952, 11.762], [3.031, 6.239, 11.874], [6.019, 4.172, 6.514], [0.948, 5.666, 8.464], [7.87, 9.463, 9.891], [6.611, 9.907, 8.915], [9.992, 1.498, 7.613], [10.026, 8.72, 11.92], [1.41, 1.772, 5.716], [3.65, 4.176, 9.974], [2.364, 9.515, 6.241], [7.235, 5.285, 6.369], [3.752, 9.855, 13.353], [2.214, 3.516, 10.348], [0.557, 7.891, 9.678], [6.918, 5.464, 14.671], [7.642, 5.408, 11.84], [4.112, 3.984, 8.432], [5.928, 7.349, 8.379], [10.37, 1.303, 6.032], [8.846, 6.463, 12.216], [0.886, 2.216, 12.326], [1.483, 3.366, 7.724], [7.457, 9.605, 11.384], [4.64, 9.497, 10.826], [6.606, 5.457, 13.08], [3.512, 5.715, 10.419], [8.346, 4.826, 5.253], [9.164, 0.902, 19.788], [3.873, 4.978, 21.65], [0.372, 10.227, 21.647], [9.26, 3.458, 18.889], [7.372, 7.505, 21.46], [1.298, 5.181, 15.107], [6.884, 3.73, 18.052], [2.067, -0.111, 17.881], [3.44, 9.002, 18.299], [2.071, 1.009, 19.788], [7.75, 0.993, 17.664], [0.373, 3.504, 23.036], [0.39, 9.162, 18.822], [9.121, 2.21, 23.407], [9.124, 6.572, 19.832], [2.122, 0.84, 21.93], [9.595, 8.735, 16.359], [5.622, 7.462, 23.415], [3.873, 3.502, 23.033], [5.603, 1.538, 19.701], [5.624, 0.84, 21.93], [1.6, 7.42, 17.19], [2.157, 6.467, 19.806], [10.05, 5.925, 17.497], [3.871, 2.251, 21.446], [7.223, 7.28, 19.372], [5.6, 6.047, 19.812], [2.126, 4.65, 23.467], [3.872, 10.224, 21.644], [9.122, 6.096, 21.947], [2.122, 2.21, 23.4], [7.178, 6.252, 17.577], [4.042, 7.37, 19.377], [9.123, 9.907, 23.464], [0.373, 4.98, 21.654], [9.286, 10.126, 17.888], [0.371, 8.76, 23.042], [10.798, 2.258, 19.353], [9.708, 3.396, 16.041], [5.622, 2.209, 23.402], [0.365, 2.255, 21.449], [10.724, 6.989, 15.903], [5.623, 4.649, 23.465], [0.453, 7.152, 19.048], [0.363, 7.507, 21.461], [9.12, 7.464, 23.422], [1.444, 6.674, 11.738], [7.371, 2.253, 21.447], [5.642, 8.547, 19.65], [9.122, 0.843, 21.932], [3.681, 8.263, 16.189], [5.625, 6.092, 21.943], [7.374, 3.502, 23.035], [4.338, 6.757, 17.459], [2.347, 9.775, 16.009], [2.198, 2.13, 15.09], [7.508, 2.257, 19.2], [3.872, 8.758, 23.039], [7.374, 4.978, 21.652], [2.124, 9.905, 23.461], [8.58, 4.511, 17.102], [5.621, 9.905, 23.462], [2.12, 7.464, 23.414], [9.124, 4.651, 23.468], [5.423, 5.078, 17.112], [3.676, 2.436, 19.224], [7.373, 8.758, 23.041], [4.31, 3.945, 18.246], [2.123, 6.093, 21.944], [7.373, 10.225, 21.647], [3.87, 7.503, 21.458], [7.771, 8.814, 18.162], [4.487, 2.235, 15.149], [5.887, 6.522, 15.312], [1.477, 0.29, 13.9], [0.098, 4.452, 12.416], [1.76, 3.314, 18.566], [3.928, 7.516, 12.187], [8.047, 8.441, 13.938], [1.26, 3.354, 16.374], [5.507, 9.147, 15.894], [8.428, 5.93, 15.206], [7.941, 2.769, 9.795], [6.228, 9.905, 13.31], [3.635, 1.218, 17.646], [5.657, 10.249, 18.084], [10.542, 7.478, 13.978], [7.412, 7.94, 16.052], [0.34, 1.075, 17.603]]}, "run_times": ["melt and quench of 2 cells with the learned potential PET-MAD, 64 runs (161 atoms): 2,335 to 5,266 s each on 4 vCPUs (AMD EPYC, Intel Xeon).", "r²SCAN relaxation, 128 runs (161 atoms): 110 to 1,275 s each on 16 vCPUs (AMD EPYC, Intel Xeon).", "HSE06 single point, 4 runs (161 atoms): 382 to 676 s each on 16 vCPUs (AMD EPYC)."]}